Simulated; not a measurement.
{"formula": "LaNi2GeP", "space_group": "P4/nmm", "property": "band gap", "method": {"name": "HSE06, without phonons or spin–orbit coupling", "program": "dft", "known_error": "In our tests HSE06 closed several narrow gaps, of up to 0.3 eV, and an optical one of 0.75 eV. A zero can also be false where the real crystal has a lower symmetry."}, "caution": "The crystal's structure or ground state is in some doubt; see the notes after the results.", "values": {"band_gap_eV": 0.0}, "structure": {"origin_choice": 2, "cell": {"a": 4.078, "c": 9.637}, "sites": [["La", "2c", 0.25, 0.25, 0.2402], ["Ni", "2a", 0.75, 0.25, 0], ["Ni", "2c", 0.25, 0.25, 0.6351], ["Ge", "2b", 0.75, 0.25, 0.5], ["P", "2c", 0.25, 0.25, 0.8762]], "relaxed_in": "r²SCAN", "starting_structure": "a calculated one from the Open Quantum Materials Database"}, "ground_state": {"method": "r²SCAN", "program": "dft", "energy_above_hull_meV_per_atom": 0, "band_gap_eV": 0.0, "magnetic_order": "none"}, "notes_on_the_results": {"notes": ["The remaining notes are on the crystal's structure and ground state.", "Learned potentials relaxed some other structures of this formula and put them higher, and DFT didn't calculate them, so one may still be lower."]}, "run_times": {"this_property": ["HSE06 single point with band energies (10 atoms, 147 k-points, bands at 11 k-points): 4.4 min on 16 vCPUs (AMD EPYC)."]}}